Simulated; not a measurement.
{"formula": "Na6MnO4", "space_group": "P6_3mc", "property": "lattice thermal conductivity", "of": {"temperature_K": 600}, "method": {"name": "the phonons' Boltzmann equation with three-phonon, four-phonon and isotope scattering but none by spins, and wave-like tunnelling between branches, on forces from r²SCAN+U", "program": "The DFT code, phono3py 4.13 and FourPhonon 1.3, with our own scripts for the force constants", "known_error": "In our tests near 300 K, some in PBEsol, crystals that were too anharmonic for this method or had imaginary modes came out at 0.3 to 4 times the measured value."}, "notes": ["The crystal is taken as perfectly ordered, and any mixing of its elements on one kind of site, as in a solid solution, would usually lower the conductivity, and greatly if their masses differ widely.", "The forces are those of the ferromagnetic state that was calculated, at 0 K. Heat that the spins carry is left out, and so is their scattering of phonons. That scattering would lower the lattice's part, above all where the spins are disordered. In our test at 300 K, MnF₂, MnO and MnTe, and NiO and Fe₂O₃ with a U, came out at 0.7 to 1.4 times their measured conductivities, but Cr₂O₃ at 3.4 times.", "An element's sites are numbered in the order in which the structure lists them.", "Wavevectors q are in the reciprocal axes of the conventional cell.", "The remaining notes are on the crystal's structure and ground state.", "In our tests on oxides of divalent Mn or Ni, the gap in r²SCAN with a U was mostly too narrow, by up to 1.8 eV.", "r²SCAN+U can choose the wrong magnetic order, or give one to a crystal that really has none."], "caution": "Some of these results are doubtful; see the notes after them.", "structure": {"cell": {"a": 7.636, "c": 5.867}, "sites": [["Na", "6c", 0.1401, 0.8599, 0], ["Na", "6c", 0.4616, 0.5384, 0.3316], ["Mn", "2b", "1/3", "2/3", 0.7262], ["O", "2b", "1/3", "2/3", 0.0697], ["O", "6c", 0.1869, 0.8131, 0.6088]], "relaxed_in": "r²SCAN+U (U = 1.7 eV on Mn)", "starting_structure": "a calculated one from the Materials Project"}, "values": {"conductivity_W_per_m_K": null}, "ground_state": {"method": "r²SCAN+U", "program": "dft", "energy_above_hull_meV_per_atom": 14, "magnetic_order": "ferromagnetic", "kind_of_order_is_decided_in_this_method": false}, "notes_on_the_results": {"notes": ["The conductivity isn't settled, since in displacements as large as thermal motion's at 600 K the cubic forces are 33.5% of the harmonic ones, and we trust force constants of the lattice at rest only up to 30%. The fitted force constants give no imaginary phonon.", "Its phonons' widths are on average 15.8% of their frequencies, counting none as over 100%, where we trust this perturbation theory only up to 8%. The solution itself came to 1.31 W/(m K), as a mean over directions. That and the figures below may be far off, and count as no values. In our tests, crystals that were too anharmonic mostly came out at 0.4 to 0.9 times their measured conductivities, but CuI at 4 times. The force constants were fitted to the forces in 64 randomly displaced supercells, with Born charges found by perturbation theory with PBEsol+U, on the crystal as relaxed in that, with a U of 3.9 eV on Mn.", "By direction, the solution came to 1.30 W/(m K) in the plane of a and b, and 1.33 along c.", "The heat capacity is 2.97 MJ/(m³ K). In displacements as large as classical thermal motion's, the cubic forces are 33% of the harmonic ones. The strongest bonds set that figure, which says little of a loosely held atom. Over all the modes, most of which carry little heat, the phonons' widths are on average 15.8% of their frequencies. Four-phonon collisions make 26% of the scattering of those that carry the heat.", "Half of the heat is carried by phonons below 48 cm⁻¹, and nine tenths below 208, in a spectrum that reaches 548 and whose widest gap runs from 368 to 417. Half is carried by free paths of over 9.0 nm, in modes that hold 0.30% of the heat capacity. Half is carried by phonons that are faster than 2.8 km/s, and half by those that live longer than 2.0 ps. These medians follow whichever modes still carry the heat, so more scattering can raise them.", "By frequency, in steps of 50 cm⁻¹ from zero, the shares of the heat are 53, 30, 3, 3, 4 and 2%, with 5% above 300. By branch, counted from the lowest at each wavevector, the first 6 carry 24, 29, 26, 1, 1 and 1%, and the other 60 together 17%.", "These are the 8 modes with the largest shares of the heat on this mesh of 343 wavevectors, each with its number of equivalent wavevectors, its frequency, speed and lifetime, and their joint share: branch 3 at q = (1/7, 0, 0), ×6, 41 cm⁻¹, 5.5 km/s, 4.0 ps, 9.5%; branch 3 at q = (1/7, 0, 1/7), ×12, 60 cm⁻¹, 5.2 km/s, 1.9 ps, 7.8%; branch 2 at q = (1/7, 0, 1/7), ×12, 37 cm⁻¹, 3.3 km/s, 4.3 ps, 7.3%; branch 2 at q = (1/7, 0, 0), ×6, 22 cm⁻¹, 2.9 km/s, 8.5 ps, 5.7%; branch 1 at q = (1/7, 0, 0), ×6, 19 cm⁻¹, 2.6 km/s, 10 ps, 5.3%; branch 1 at q = (1/7, 0, 1/7), ×12, 31 cm⁻¹, 2.7 km/s, 4.2 ps, 4.8%; branch 3 at q = (0, 0, 1/7), ×2, 49 cm⁻¹, 5.9 km/s, 3.9 ps, 4.7%; branch 2 at q = (1/7, 1/7, 1/7), ×12, 48 cm⁻¹, 3.0 km/s, 2.2 ps, 2.3%. The modes nearest Γ also stand for the longer waves that the mesh misses, so their shares, and those of the lowest frequencies, depend on the mesh. The four-phonon rates are sampled at random, so the lifetime and share of a mode that is scattered mostly that way can be far off.", "It would be 16% higher without four-phonon scattering, the same with one isotope of each element, and the same by relaxation times, which treat every collision as resisting the flow. Tunnelling between modes gives 60% of it, or 0.79 W/(m K), which is left out of the shares of the heat above. Our own correction for the longest sound waves, which phono3py's mesh samples poorly, gives 8% of the conductivity. In grains of 100 nm, whose walls scatter every phonon, it is 1.25 W/(m K), or 95% as much. That includes 0.79 W/(m K) of tunnelling, which was calculated again with the walls' scattering added to the modes' widths. Of the heat in those grains, tunnelling aside, half is carried below 52 cm⁻¹ and nine tenths below 219, and the lowest three branches carry 77%. Tunnelling isn't calculated again for the mean values without four-phonon scattering and with one isotope of each element, but is held at 0.79 W/(m K).", "By the fitted force constants, the lowest optical mode at Γ is 93 cm⁻¹, with 65% of its kinetic energy on Na (46% on Na2 and 19% on Na1) and 31% on O (24% on O1); and the lowest mode of the waves that double the cell, at M, is 52 cm⁻¹, moving the atoms mostly perpendicular to c, with 50% of its kinetic energy on Na (36% on Na2 and 14% on Na1), 28% on Mn and 22% on O (17% on O2). A mode can be low because its atoms are heavy, so these shares needn't show which atom is held most loosely.", "At 600 K its phonons are strongly damped. Heat then also shifts their frequencies, which is left out, and can change the value by a third or more.", "A separate calculation of its harmonic spectrum, by frozen waves, found no imaginary mode at its own wavevectors.", "The remaining notes are on the crystal's structure and ground state.", "The magnetic order is undecided, since the lowest states are too close to rank with confidence.", "The gap depends on the order: in r²SCAN+U and on the same k-points, another state, with opposed spins and no net moment, has a gap that is 0.14 eV wider."]}, "run_times": {"this_property": ["Drawing of randomly displaced supercells: 2 s on 4 vCPUs (Intel Xeon).", "r²SCAN+U single point, 68 runs (spin-polarised): from 24 s (66 atoms, 2×2×2 k-mesh) to 3.3 min (110 atoms, 12 k-points) on 16 vCPUs (Intel Xeon), summing to 73 min.", "PBEsol+U single point, 2 runs (22 atoms, spin-polarised): 16 s (36 k-points) and 28 s (175 k-points) on 4 vCPUs (AMD EPYC).", "PBEsol+U single point (22 atoms, 288 k-points, spin-polarised): 14 s on 16 vCPUs (AMD EPYC).", "PBEsol+U relaxation (22 atoms, 80 k-points, spin-polarised, 5 steps): 12 s on 16 vCPUs (AMD EPYC).", "PBEsol+U single point with band energies, 3 runs (22 atoms, 175 k-points, spin-polarised): from 11 s (bands at 14 k-points) to 19 s (bands at 64 k-points) on 16 vCPUs, summing to 43 s.", "PBEsol+U DFPT permittivity and Born charges with their ground state (22 atoms, 96 k-points, 175-point k-mesh for the density and further k-points of its own for the field's response, spin-polarised): 3.5 min on 16 vCPUs (Intel Xeon).", "phono3py and FourPhonon, phonon Boltzmann transport with three-phonon scattering and randomly sampled four-phonon processes, after a fit of force constants to given forces (22 atoms, 343 three-phonon q-points): 3.1 min on 16 vCPUs (AMD EPYC).", "Together these used 22 vCPU-hours."]}}